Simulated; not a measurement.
{"formula": "MnPt5", "space_group": "Cmmm", "property": "magnetocrystalline anisotropy and orbital moments", "method": {"name": "r²SCAN with spin–orbit coupling, in the projected form, by second variation, summed by tetrahedra", "program": "dft", "known_error": "On 20 ferromagnetic metals in our tests, given their measured structures and orders, it had the measured easy direction for 16 and the anisotropy constant within a factor of two for 10, but another order can reverse its sign. r²SCAN has no unique form for spins that can tilt. On 60 random magnets with small cells, in the DFT code but with smearing, older PAW data and coarser k-meshes, the spin–orbit part in its multicollinear form, which we trust less, differed from the projected form's by a median of 21%, and had the other sign for 6. In the projected form, second variation came within 10% of self-consistent runs for 56 of the 58 of those that had both."}, "notes": ["The anisotropy field is 2K/M, the magnetic hardness is √(K/μ₀M²), and the bound on the energy product is for a coercivity as large as that field.", "With so heavy an element, second variation can be a third off a self-consistent result.", "The anisotropy is for 0 K, and includes the dipolar energy. We haven't tested the orbital moments against measurements.", "An element's sites are numbered as they come in the structure.", "The remaining notes are on the crystal's structure and ground state.", "r²SCAN can give a metal moments that are too large, or that the real one lacks, and can choose the wrong order."], "structure": {"cell": {"a": 3.907, "b": 11.85, "c": 3.913}, "sites": [["Mn", "2a", 0, 0, 0], ["Pt", "2c", 0.5, 0, 0.5], ["Pt", "4i", 0, 0.3394, 0], ["Pt", "4j", 0, 0.1672, 0.5]], "relaxed_in": "r²SCAN", "starting_structure": "a calculated one from the Alexandria database"}, "values": {"anisotropy_constant_MJ_per_m3": 2.67, "anisotropy_energy_meV_per_magnetic_atom": 1.5, "easy_axis": "b", "hard_axis": "a", "direction_is_clear_of_the_k_point_error": true, "anisotropy_field_T": 10, "magnetic_hardness_parameter": 2.77, "bound_on_the_energy_product_kJ_per_m3": 87, "spin_magnetisation_T": 0.66, "orbital_moments_μB": {"spins along b": {"Mn": 0.031, "Pt1": 0.04, "Pt2": 0.024, "Pt3": 0.025}, "spins along c": {"Mn": 0.031, "Pt1": 0.029, "Pt2": 0.023, "Pt3": 0.023}}}, "ground_state": {"method": "r²SCAN", "program": "dft", "energy_above_hull_meV_per_atom": 0, "magnetic_order": "ferromagnetic"}, "notes_on_the_results": {"notes": ["Spin–orbit coupling is added to the collinear state by second variation. In r²SCAN the spin moments within atomic spheres are Mn 4.09, Pt1 0.28, Pt2 0.19, Pt3 0.20 μB.", "The easiest direction is b. Spins along c cost 1.51 meV per magnetic atom more, and along a, the hardest, 1.76. The barrier between the first two is K = 2.67 MJ/m³, to within about 0.11 from the k-points and how they are summed.", "In meV per magnetic atom, the energy along c less that along b is made of +1.50 from spin–orbit coupling in second variation with smearing, +0.05 from removing the smearing and −0.04 from the dipolar fields between the atoms (without a sample's shape). Half the change in each element's spin–orbit energy is Mn −0.14, Pt +0.86. That splits what two elements cause together equally between them, and would add up to the first part if second order were exact. Here the shares add up to +0.72, which is far from it, so they are at best a rough guide to which element causes the anisotropy.", "Orbital moments are means over a site's atoms, projected on orthogonalised (Löwdin) atomic orbitals, in second variation, and positive where parallel to the atom's spin.", "The dipolar part is summed over the spin density of the run without spin–orbit coupling. It leaves out each atom's field on itself, taking an atom to be all the points that lie nearest to it.", "In its projected form, r²SCAN sees the spin density only along the direction that is being tested, so a tilt of the spins away from that direction has no exchange field.", "The finest k-mesh has 15,552 points. The directions' energies are summed on it by tetrahedra, which have no smearing but converge more slowly with the k-mesh. The density, the spin and orbital moments and the elements' shares have a Gaussian smearing of 0.1 eV. The PAW data and the cutoff, of 627 eV, are the defaults of the DFT code."]}, "run_times": {"this_property": ["r²SCAN single point (6 atoms, 576 k-points, spin-polarised): 38 s on 4 vCPUs (Intel Xeon).", "NumPy and SciPy, dipolar sum over the spin density: 4 s on 4 vCPUs (Intel Xeon).", "r²SCAN single point with force-theorem magnetic anisotropy, continued from the converged state, 2 runs (6 atoms, 576 k-points, spin-polarised): 5.0 min (4,608-point k-mesh for the non-self-consistent bands) and 12 min (15,552-point k-mesh for the non-self-consistent bands) on 4 vCPUs (Intel Xeon).", "Together these used 72 vCPU-minutes."]}}